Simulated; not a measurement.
{"formula": "AgAu5", "space_group": "P4/mmm", "property": "Mössbauer parameters", "of": {"nucleus": "197Au"}, "method": {"name": "r²SCAN", "program": "dft", "known_error": "Those of linear gold(I) were 11 to 38% too small, and those of square-planar gold(III) up to 1.9 mm/s off, most of all where the measured one is near zero."}, "notes": ["Spin–orbit coupling is left out, which can move the gradients at and beside Au. In our tests it moved some heavy elements' by next to nothing, and Bi's in Bi₂Se₃ by over half."], "caution": "Some of these results are doubtful; see the notes after them.", "structure": {"cell": {"a": 2.907, "c": 12.415}, "sites": [["Ag", "1a", 0, 0, 0], ["Au", "1d", 0.5, 0.5, 0.5], ["Au", "2g", 0, 0, 0.3332], ["Au", "2h", 0.5, 0.5, 0.1654]], "relaxed_in": "r²SCAN", "starting_structure": "a calculated one from the Alexandria database"}, "values": {"sites": {"Au1": {"isomer_shift_mm_per_s": null, "quadrupole_splitting_mm_per_s": null}, "Au2": {"isomer_shift_mm_per_s": null, "quadrupole_splitting_mm_per_s": null}, "Au3": {"isomer_shift_mm_per_s": null, "quadrupole_splitting_mm_per_s": 0.23}}}, "ground_state": {"method": "r²SCAN", "program": "dft", "energy_above_hull_meV_per_atom": 15, "magnetic_order": "none"}, "notes_on_the_results": {"notes": ["The parameters are for atoms at rest. Velocities are for the γ ray of 77.3 keV. The splitting has the sign of eQVzz, for the ground level's tabulated quadrupole moment Q of +547 mb (Stone, IAEA, INDC(NDS)-0833, 2021). A site's number counts its element's sites in the structure's order.", "At Au1 the isomer shift comes out as −0.96 mm/s.", "At Au1 the calculation gives a quadrupole splitting of 0.00 mm/s, from Vzz = +0.042 along c and η = 0 (a coarser mesh of k-points changes it by 0.03 mm/s), with Vzz in 10²¹ V/m². The mesh changes the quadrupole splitting by more than its size, so it isn't given as a value.", "At Au2 the isomer shift comes out as −0.85 mm/s.", "At Au2 the calculation gives a quadrupole splitting of −0.01 mm/s, from Vzz = −0.139 along c and η = 0 (a coarser mesh of k-points changes it by 0.02 mm/s), with Vzz in 10²¹ V/m². The mesh changes the quadrupole splitting by more than its size, so it isn't given as a value.", "At Au3 the isomer shift comes out as −0.13 mm/s.", "At Au3, a coarser mesh of k-points changes the quadrupole splitting by 0.06 mm/s.", "So its gradient, in 10²¹ V/m², isn't given as a value: Vzz = +2.16 along c and η = 0.", "By Löwdin's projections in the DFT code, Au1's d orbitals hold 9.78 electrons, and dxy + dx²−y² − (dxz + dyz)/2 − dz² is 0.00, with z along the axis of Vzz; Au2's d orbitals hold 9.78 electrons, and dxy + dx²−y² − (dxz + dyz)/2 − dz² is 0.00, with z along the axis of Vzz; Au3's d orbitals hold 9.79 electrons, and dxy + dx²−y² − (dxz + dyz)/2 − dz² is −0.01, with z along the axis of Vzz. These counts move charge from anions to cations, so they compare only between sites with like neighbours, and to about 0.03 electron. A positive imbalance makes Vzz more positive, but uneven p orbitals, which aren't counted, often outweigh it.", "The isomer shift is against a source in Pt, from the density at the nucleus by a straight line that is fitted to the measured shifts of 12 sites. It misses those by nearly a fifth of their range, so the shift isn't given as a value."]}, "run_times": {"this_property": ["r²SCAN single point with electric field gradients (6 atoms, 3,920 k-points): 19 s on 4 vCPUs (AMD EPYC).", "r²SCAN single point with electric field gradients on a coarser k-mesh as a check (6 atoms, 1,936 k-points): 57 s on 4 vCPUs (Intel Xeon).", "r²SCAN single point (6 atoms, 864 k-points): 29 s on 4 vCPUs (Intel Xeon).", "Together these used 7.0 vCPU-minutes."]}}